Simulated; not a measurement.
{"title": "A matched pair for the selective deposition of HfO₂: Hf(NMe₂)₄, with SiMe₂(NMe₂)₂ as the inhibitor, on oxidised Co and on HfO₂", "precursor": "Hf(NMe₂)₄ [tetrakis(dimethylamido)hafnium]", "inhibitor": "SiMe₂(NMe₂)₂ [bis(dimethylamino)dimethylsilane]", "co-reactant": "H₂O [water]", "series": ["Selective deposition: Hf(NMe₂)₄ [tetrakis(dimethylamido)hafnium], after SiMe₂(NMe₂)₂ [bis(dimethylamino)dimethylsilane], on two surfaces. The first is each member in turn, and the second is amorphous HfO₂ with 6.7 OH per nm²", "Selective deposition: Hf(NMe₂)₄ [tetrakis(dimethylamido)hafnium], after each inhibitor, on two surfaces. The first is wurtzite CoO(0001) with 5.7 bridging OH per nm² (a model of cobalt's native oxide), and the second is amorphous HfO₂ with 6.7 OH per nm²"], "method": "Plane-wave PAW DFT, on periodic slabs. Learned potentials quenched any glass and proposed the poses and paths, and r²SCAN+rVV10 refined the lowest, so it gives the structures, bond lengths and charges. The other functionals' energies are single points on those structures, with hybrids only where the slab has a gap. A lower pose or path may exist, and only a few sorts of first reaction were searched. On a layer those were up to three sorts at what is left of the surface, and one attack on the inhibitor.", "known_errors": "Such calculations failed our test of whether they predict a measured selectivity. A kinetic rule, which we fixed beforehand, turned their energies into a call of growth on one surface, on the other, or with no selectivity. It was right for 22 of 50 published cases (44%), where always saying “no selectivity” is right for 25. Of the 25 selective cases it got 6 and had 3 backwards, and it called 9 of the other 25 selective. Where all the functionals agreed it was right for 19 of 38. On 24 further cases it got 11, as does that same guess. This tests the slabs, the energies and that rule together, and says nothing of any one energy's accuracy. The simpler comparisons of rates that are given here weren't tested themselves, and neither they nor the methods' agreement should be read as a forecast of whether or where a film grows. Each surface is one small, ideal patch, which is taken to stay as it is. A rate is that of the most reactive site that was found, however scarce, so a face with few such sites can seem as reactive as one with many. Steps, grain boundaries, dirt, later reactions, the precursor's decomposition in the gas and the growth of nuclei are left out, so a ratio of first steps' rates isn't a film's selectivity. This method's transition states missed our check against measurements: r²SCAN+rVV10 put 18 of 19, mostly of small molecules on silicon and metals, lower against the gas than experiments do, and was off by 0.38 eV on average (76% of their mean size, or 3.7 decades in a rate at 250 °C), and rev-vdW-DF2 by 0.30 eV (59%). A second check judged r²SCAN+rVV10's mean errors by pass marks that we fixed beforehand. Its measurements are mostly of small molecules, and its desorptions mostly of weakly bound ones, near 200 K. The 55 free-energy barriers to desorption from metals were 22% off, mostly too high, which passes, but is no better than guessing one value for all (rev-vdW-DF2 was 30% off, mostly too low, and misses). Without Au and Ag r²SCAN+rVV10's error is 32%, which would miss. The 31 on bare oxides and graphite were 18% off, which passes (rev-vdW-DF2 was 29% off, and misses). The 20 prefactors of desorption were 1.5 decades off, mostly too high, which only just passes, but is no better than guessing one value for all. The 16 free-energy barriers to a first reaction on metals were 26% off, mostly too low, which misses (rev-vdW-DF2 was 26% off, mostly too low, and misses). The 14 free-energy barriers to a layer's decomposition on metals were 51% off, mostly too high, which misses, and is no better than guessing one value for all (rev-vdW-DF2 was 50% off, and misses). The worst was four times too high, in a perfect layer that left its fragments no free site, and 3 more layers gave no value. The 10 chances that a precursor reacts at a collision were 4.2 decades off, too high in 8, which misses, and is no better than guessing one value for all (rev-vdW-DF2 was 4.0 decades off, too high in 8, and misses). About half of those references are our estimates from the dose that saturates a face, whereas the calculation is for its best site. The 12 chances that H₂ or CH₄ reacts at a collision with a metal were 1.6 decades off, too high in 12, which passes (rev-vdW-DF2 was 1.0 decades off, too high in 10, and passes). The 43 full layers' densities were 27% off, which misses. On metals the outcome was right for 42 of 43 molecules that react on heating, and 18 of 27 that leave whole, which misses. Another 5 of its slowest cases hadn't ended. No rate was checked for a precursor of Mo, Ru or Hf, on a native oxide, or for any precursor on a layer. On the cobalt oxide, rev-vdW-DF2 and optB88-vdW nearly close the slab's gap (to 0.1 and 0.2 eV, against 0.9 in r²SCAN+rVV10 and 2.6 in HSE06-D3(BJ)), so their values there deserve less trust. For two layers' loss by heat they put the products 0.4 to 1.1 eV (18 to 36%) below r²SCAN+rVV10's, where HSE06-D3(BJ) put them 0.3 eV above.", "definitions": "Energies are electronic ones, in eV, with no zero-point term. A binding energy, a top and a reaction energy count from the surface and the molecule apart, and are negative where they lie lower. A reaction's top is its highest saddle, or what stands in for one, and its products may lie higher still. Its barrier is that top above the whole molecule's bound state, as it's given. No barrier was searched between that state and the gas or a path's start, so the desorption barrier is taken as the binding's size. A reaction's values are those of the site where its path was followed, and its product may lie lower at another. A table of the fastest reaction's rates takes each method's own fastest at each temperature. But on a layer each reaction's way in from the gas was followed too, and gives the top where it's the harder step. A layer's loss counts from the intact layer, with any co-reactant apart. It's that of one of the better-held molecules, so a weaker one may go sooner, and the last ones later. A method that has no value for it is given r²SCAN+rVV10's in the fates. Those and the uptakes are a freshly dosed layer's, before any co-reactant. A star marks what is bound to the surface, and ·H a molecule or ligand that has taken up a hydrogen.", "rates": {"about": "Rates are by transition-state theory, from each named method's energies on r²SCAN+rVV10's structures, with a value for each temperature. The spread is the range of the methods' logarithms. rev-vdW-DF2 and optB88-vdW are close kin, so their agreement shows little. Gases are ideal, with their translation, rigid rotation, symmetry number and spin. Calculated vibrations are r²SCAN+rVV10's harmonic ones, of the whole molecule and of the surface's light atoms that it engages. A small imaginary one counts as real, and any under 50 cm⁻¹ is raised to that. Estimated vibrations come from a rule of ours, which turns a gas's rigid motions into soft vibrations and is fitted to calculated ones, so their prefactors are only typical ones. On 919 calculated states, most of them outside that fit, it misses the free energy's thermal part by 12% on average (about 13-fold in a rate at 280 °C), and by far more with bulky ligands, so it's shifted to match a like calculated state where there is one. For a bulky precursor that is bonded or reacting on an insulator's layer, that shift instead comes from fits of ours to how tightly its structure is held, made on about 4,000 calculated states. With each face left out in turn, they miss those states' thermal part by 5% on average (about threefold in a rate at 250 °C). They're less sure in the most crowded states, and at a top that is no saddle. Every site is taken to cover 0.2 nm², to match the calculated one, to ignore its neighbours and to trap each molecule that strikes it while it's empty. Desorption follows from that by detailed balance. “At once” marks a constant over kT/h, about 10¹³ s⁻¹, where this theory fails and no spread is given. A reaction's rate is how fast an unreacted site is converted for good, if that were its only reaction. A product can fall back until its by-product leaves, or until a further step uses it up, which is assumed to take a second. Only the time that a site spends unreacted is counted, so a rate can exceed that step's. A reaction with no barrier, whose product lies below the bound molecule, is taken straight from the gas, with no wait as that molecule, so its rate is an upper limit. A layer's group that leaves as a molecule counts as lost only once it's in the gas. The rate includes the wait for a molecule, so it can't exceed the collisions, and methods that all reach that limit may still differ on the barrier. Tunnelling, other conformers and a weakly bound molecule's free gliding are left out, so the spread isn't the whole error. These are single steps on an ideal face, and not rates of growth.", "celsius": [150, 250, 350], "pressures_Pa": {"precursor": 10, "inhibitor": 100, "co-reactant": 100}}, "surfaces": {"oxidised Co": {"is": "wurtzite CoO(0001) with 5.7 bridging OH per nm² (a model of cobalt's native oxide)", "note": "A real native oxide is disordered, has the metal beneath it, and is closer to Co(OH)₂ and rock-salt CoO, whose Co has six bonds. Wurtzite stands in for those because a rock-salt slab had several orbital states within about 0.1 eV, between which repeated runs differed. No Hubbard U is applied to Co.", "slab's_band_edges_from_the_vacuum_eV": {"r²SCAN+rVV10": {"highest_filled": -4.19, "lowest_empty": -3.25}, "HSE06-D3(BJ)": {"highest_filled": -5.26, "lowest_empty": -2.65}}}, "HfO₂": {"is": "amorphous HfO₂ with 6.7 OH per nm²", "note": "This is one patch of 1.2 nm² of one glass, whose sites differ from each other and from other patches'.", "slab's_band_edges_from_the_vacuum_eV": {"r²SCAN+rVV10": {"highest_filled": -5.69, "lowest_empty": -1.4}, "HSE06-D3(BJ)": {"highest_filled": -6.39, "lowest_empty": -1.07}}}}, "precursor_on_the_clean_surfaces": {"HfO₂": {"cell": "1.19 nm², 105 atoms before the gas, 1×1 k-points and 540 eV", "doubts": ["Some of these results are doubtful; see the notes after them."], "whole_molecule": {"held_by": "1 bond between its Hf and the face's O, 1 bond between its N and the face's Hf and 1 hydrogen bond between its N and the face's H", "shortest_distances_Å": {"its Hf to the face's O": 2.13, "its N to the face's Hf": 2.33, "its N to the face's H": 1.88}, "its_most_stretched_bond": "Hf–N, by 11%", "bader_charge_of_the_bound_molecule_e": 0.07, "binding_energy_eV": {"r²SCAN+rVV10": -2.19, "rev-vdW-DF2": -1.83, "optB88-vdW": -2.14, "HSE06-D3(BJ)": -2.18, "ωB97M-V": -2.24, "spread": "0.41 eV (19%)"}, "vibrations": "calculated", "desorption": {"log10_rate_constant_per_second": {"r²SCAN+rVV10": [-2.5, 2.2, 5.5], "rev-vdW-DF2": [1.7, 5.7, 8.3], "optB88-vdW": [-1.9, 2.7, 5.9], "HSE06-D3(BJ)": [-2.4, 2.3, 5.5], "ωB97M-V": [-3.2, 1.7, 5.0], "spread": [4.9, 4.0, 3.3]}}}, "fastest_reaction_by_r²SCAN+rVV10_at_250_C": {"equation": "O–H* + Hf(NMe₂)₄ → O–Hf(NMe₂)₃* + HNMe₂", "doubts": ["Some of these results are doubtful; see the notes after them."], "sort": "exchange of its NMe₂ with the face's O–H", "lengths_at_its_top_Å": {"O–H, parting": 1.1, "H–N, forming": 1.5, "Hf–O, forming": 2.56}, "desorption_barrier_of_the_by_product_eV": {"r²SCAN+rVV10": 1.08, "rev-vdW-DF2": 0.94, "optB88-vdW": 1.08, "HSE06-D3(BJ)": 0.92, "ωB97M-V": 1.17, "spread": "0.25 eV (23%)"}, "vibrations": "calculated and estimated", "notes_on_the_results": {"doubts": ["Another proposed path, which might be lower, came to nothing in DFT."]}}, "other_reactions": [{"equation": "Hf(NMe₂)₄ → HfC₈H₂₄N₄(H)*, with what it took from the face in brackets", "no_result": "DFT followed it, but its top, its product or its rate was unsound, so its values are left out. As calculated it wasn't clearly faster than those that are given, though it might be."}, {"equation": "Hf(NMe₂)₄ → Hf(NMe₂)₃* + NMe₂*", "no_result": "DFT followed it, but its top, its product or its rate was unsound, so its values are left out. As calculated it wasn't clearly faster than those that are given, though it might be."}], "notes_on_the_results": {"doubts": ["The face has rearranged under the bound molecule, in that 1 of its Hf–O bonds parted. The binding includes that, and no barrier to it was searched for."]}}, "oxidised Co": "It isn't given here."}, "inhibitor_on_the_clean_surfaces": {"oxidised Co": {"cell": "1.40 nm², 120 atoms before the gas, 1×1 k-points and 540 eV", "doubts": ["Some of these results are doubtful; see the notes after them."], "whole_molecule": {"held_by": "1 bond between its Si and the face's O and 2 bonds between its N and the face's Co", "shortest_distances_Å": {"its Si to the face's O": 1.84, "its N to the face's Co": 2.09}, "its_most_stretched_bond": "Si–N, by 9%", "bader_charge_of_the_bound_molecule_e": 0.16, "binding_energy_eV": {"r²SCAN+rVV10": -1.12, "rev-vdW-DF2": -0.71, "optB88-vdW": -0.97, "HSE06-D3(BJ)": -0.97, "spread": "0.41 eV (37%)"}, "vibrations": "calculated", "desorption": {"log10_prefactor_per_second_at_250_C": 21.9, "log10_rate_constant_per_second": {"r²SCAN+rVV10": [9.9, 12.2, "at once"], "rev-vdW-DF2": ["at once", "at once", "at once"], "optB88-vdW": [11.7, "at once", "at once"], "HSE06-D3(BJ)": [11.8, "at once", "at once"]}}}, "fastest_reaction_by_r²SCAN+rVV10_at_250_C": {"equation": "SiMe₂(NMe₂)₂ → SiMe₂(NMe₂)* + NMe₂*", "doubts": ["Some of these results are doubtful; see the notes after them."], "sort": "scission of its Si–NMe₂ bond", "lengths_at_its_top_Å": {"Si–N, parting": 2.44, "Si–O, forming": 1.76, "N–Co, forming": 2.02}, "bader_charge_of_the_gas's_atoms_at_its_end_e": 0.26, "reaction_energy_eV": {"r²SCAN+rVV10": -1.38, "rev-vdW-DF2": -1.21, "optB88-vdW": -1.44, "HSE06-D3(BJ)": -1.19, "spread": "0.25 eV (18%)"}, "vibrations": "calculated", "log10_prefactor_per_second_at_250_C": 14.8, "notes_on_the_results": {"doubts": ["By r²SCAN+rVV10 at 250 °C its product mostly falls back, so its rate rests on the assumed further step, and would be higher if that is quicker."]}}, "other_reactions": [{"equation": "O–H* + SiMe₂(NMe₂)₂ → O–SiMe₂(NMe₂)* + HNMe₂", "doubts": ["Some of these results are doubtful; see the notes after them."], "r²SCAN+rVV10": {"reaction_energy_with_the_by_product_in_the_gas_eV": -1.21}, "notes_on_the_results": {"doubts": ["Another proposed path, which might be lower, came to nothing in DFT.", "A path with a saddle 0.90 eV lower was passed over, for its poorer product or its other stages."]}}], "notes_on_the_results": {"doubts": ["The face has rearranged under the bound molecule, in that 2 of its Co–O bonds parted. The binding includes that, and no barrier to it was searched for."]}}, "HfO₂": {"cell": "1.19 nm², 105 atoms before the gas, 1×1 k-points and 540 eV", "whole_molecule": {"held_by": "1 bond between its N and the face's Hf", "shortest_distances_Å": {"its N to the face's Hf": 2.64}, "its_most_stretched_bond": "Si–N, by 5%", "bader_charge_of_the_bound_molecule_e": 0.03, "binding_energy_eV": {"r²SCAN+rVV10": -1.23, "rev-vdW-DF2": -0.95, "optB88-vdW": -1.27, "HSE06-D3(BJ)": -1.35, "ωB97M-V": -1.39, "spread": "0.44 eV (36%)"}, "vibrations": "calculated", "desorption": {"log10_prefactor_per_second_at_250_C": 19.9, "log10_rate_constant_per_second": {"r²SCAN+rVV10": [6.8, 9.3, 11.0], "rev-vdW-DF2": [10.1, 12.0, "at once"], "optB88-vdW": [6.4, 9.0, 10.7], "HSE06-D3(BJ)": [5.3, 8.1, 10.0], "ωB97M-V": [5.0, 7.8, 9.7], "spread": [5.1, 4.2, null]}}}, "fastest_reaction_by_r²SCAN+rVV10_at_250_C": {"equation": "O–H* + SiMe₂(NMe₂)₂ → O–SiMe₂(NMe₂)* + HNMe₂", "sort": "exchange of its NMe₂ with the face's O–H", "lengths_at_its_top_Å": {"O–H, parting": 1.02, "H–N, forming": 1.61, "Si–O, forming": 2.42}, "reaction_energy_with_the_by_product_in_the_gas_eV": {"r²SCAN+rVV10": -1.39, "rev-vdW-DF2": -1.27, "optB88-vdW": -1.4, "HSE06-D3(BJ)": -1.47, "ωB97M-V": -1.35, "spread": "0.20 eV (14%)"}, "desorption_barrier_of_the_by_product_eV": {"r²SCAN+rVV10": 0.76, "rev-vdW-DF2": 0.74, "optB88-vdW": 0.87, "HSE06-D3(BJ)": 0.85, "ωB97M-V": 0.75, "spread": "0.13 eV (17%)"}, "vibrations": "calculated", "log10_prefactor_per_second_at_250_C": 11.0}, "other_reactions": [{"equation": "SiMe₂(NMe₂)₂ → SiMe₂(NMe₂)* + NMe₂*", "doubts": ["Some of these results are doubtful; see the notes after them."], "r²SCAN+rVV10": {"reaction_energy_eV": -0.83}, "notes_on_the_results": {"doubts": ["At 250 °C its product mostly falls back.", "Its reaction energy is that of a lower form of the product, to which no way was calculated."]}}]}}, "inhibitor_layers": {"oxidised Co": {"form": "a layer of SiC₄H₁₂N from SiMe₂(NMe₂)₂, held by Si–O bonds, in place of some of the face's H (SiMe₂(NMe₂)₂ + H* → SiC₄H₁₂N* + C₂H₇N)", "molecules_in_the_cell": 4, "molecules_per_nm2": 2.8, "height_Å": 4.4, "bonds_to_the_face": {"Si–O": {"for_each_molecule": 1.0, "mean_Å": 1.62}}, "hydrogen_bonds": {"the face's O–H to its N": {"for_each_molecule": 1.0, "mean_Å": 1.97}}, "share_of_the_face_hidden_from_above": 0.99, "widest_opening_from_above_Å": 0.4, "widest_opening_with_one_missing_Å": 3.9, "face's_protons_left_in_the_cell": {"O–H": 4}, "energy_of_adding_the_first_eV": {"r²SCAN+rVV10": -1.21, "rev-vdW-DF2": -1.02, "optB88-vdW": -1.2, "HSE06-D3(BJ)": -1.22, "spread": "0.20 eV (17%)"}, "loss_by_heat": {"equation": "C₄H₁₂NOSi* + H* → C₄H₁₃NOSi", "doubts": ["Some of these results are doubtful; see the notes after them."], "reaction_energy_with_the_by_product_in_the_gas_eV": {"r²SCAN+rVV10": 2.45, "rev-vdW-DF2": 1.44, "optB88-vdW": 1.91, "HSE06-D3(BJ)": 2.67, "spread": "1.23 eV (50%)"}, "vibrations": "calculated", "log10_rate_per_molecule_per_second": {"r²SCAN+rVV10": [-8.0, -3.1, -0.3], "rev-vdW-DF2": [-0.3, 2.4, 4.3], "optB88-vdW": [-1.8, 1.5, 3.6], "HSE06-D3(BJ)": [-10.7, -5.4, -2.2], "spread": [10.4, 7.8, 6.5]}, "notes_on_the_results": {"doubts": ["Its saddle is very loose, or another motion's."]}}, "loss_by_H₂O": {"equation": "C₄H₁₂NOSi* + H₂O → C₄H₁₃NOSi + OH*", "doubts": ["Some of these results are doubtful; see the notes after them."], "reaction_energy_with_the_by_product_in_the_gas_eV": {"r²SCAN+rVV10": 0.9, "rev-vdW-DF2": 0.61, "optB88-vdW": 0.93, "HSE06-D3(BJ)": 1.04, "spread": "0.43 eV (48%)"}, "vibrations": "calculated", "log10_rate_per_molecule_per_second": {"r²SCAN+rVV10": [-1.3, 0.6, 1.4], "rev-vdW-DF2": [0.6, 0.9, 1.1], "optB88-vdW": [-1.7, 0.2, 0.9], "HSE06-D3(BJ)": [-3.0, -0.8, 0.1], "spread": [3.6, 1.7, 1.3]}, "notes_on_the_results": {"doubts": ["This is of H₂O's binding. The face has rearranged under the bound molecule, in that 1 of its Co–O bonds parted. The binding includes that, and no barrier to it was searched for."]}}, "notes_on_the_results": {"doubts": ["The direct exchange is slow. This form is taken to come instead from the faster scission of the Si–N bond, whose amide then takes a proton of the face's and leaves as the amine, by steps whose barriers weren't calculated."]}}, "HfO₂": {"form": "a layer of SiC₄H₁₂N from SiMe₂(NMe₂)₂, held by Si–O bonds, in place of some of the face's H (SiMe₂(NMe₂)₂ + H* → SiC₄H₁₂N* + C₂H₇N)", "molecules_in_the_cell": 2, "molecules_per_nm2": 1.7, "height_Å": 3.8, "bonds_to_the_face": {"Si–O": {"for_each_molecule": 1.0, "mean_Å": 1.63}}, "hydrogen_bonds": {"the face's O–H to its N": {"for_each_molecule": 1.0, "mean_Å": 1.73}}, "share_of_the_face_hidden_from_above": 0.65, "widest_opening_from_above_Å": 3.9, "widest_opening_with_one_missing_Å": 8.4, "face's_protons_left_in_the_cell": {"O–H": 6}, "energy_of_adding_the_first_eV": {"r²SCAN+rVV10": -1.39, "rev-vdW-DF2": -1.26, "optB88-vdW": -1.4, "HSE06-D3(BJ)": -1.47, "ωB97M-V": -1.35, "spread": "0.21 eV (15%)"}, "loss_by_heat": {"equation": "C₄H₁₂NOSi* + H* → C₄H₁₃NOSi", "note": "In r²SCAN+rVV10 its top is crossed far faster than this, and the rate is set by the escape of what leaves.", "reaction_energy_with_the_by_product_adsorbed_eV": {"r²SCAN+rVV10": 0.96, "rev-vdW-DF2": 1.02, "optB88-vdW": 0.99, "HSE06-D3(BJ)": 0.99, "ωB97M-V": 0.86, "spread": "0.16 eV (17%)"}, "reaction_energy_with_the_by_product_in_the_gas_eV": {"r²SCAN+rVV10": 2.64, "rev-vdW-DF2": 2.44, "optB88-vdW": 2.71, "HSE06-D3(BJ)": 2.67, "ωB97M-V": 2.68, "spread": "0.27 eV (10%)"}, "vibrations": "calculated", "log10_rate_per_molecule_per_second": {"r²SCAN+rVV10": [-11.4, -5.6, -1.7], "rev-vdW-DF2": [-9.0, -3.6, 0.0], "optB88-vdW": [-12.2, -6.2, -2.2], "HSE06-D3(BJ)": [-11.7, -5.9, -1.9], "ωB97M-V": [-11.9, -6.0, -2.0], "spread": [3.2, 2.6, 2.2]}}, "loss_by_H₂O": {"equation": "C₄H₁₂NOSi* + H₂O → C₄H₁₃NOSi + OH*", "note": "In r²SCAN+rVV10 its top is crossed far faster than this, and the rate is set by the escape of what leaves.", "reaction_energy_with_the_by_product_adsorbed_eV": {"r²SCAN+rVV10": -0.1, "rev-vdW-DF2": -0.01, "optB88-vdW": -0.12, "HSE06-D3(BJ)": -0.01, "ωB97M-V": -0.11, "spread": "0.11 eV (110%)"}, "reaction_energy_with_the_by_product_in_the_gas_eV": {"r²SCAN+rVV10": 0.99, "rev-vdW-DF2": 0.94, "optB88-vdW": 1.13, "HSE06-D3(BJ)": 1.14, "ωB97M-V": 1.01, "spread": "0.20 eV (20%)"}, "vibrations": "calculated", "log10_rate_per_molecule_per_second": {"r²SCAN+rVV10": [-3.0, -0.9, 0.6], "rev-vdW-DF2": [-2.5, -0.4, 0.9], "optB88-vdW": [-4.8, -2.3, -0.6], "HSE06-D3(BJ)": [-4.9, -2.4, -0.7], "ωB97M-V": [-3.3, -1.1, 0.4], "spread": [2.4, 2.0, 1.6]}}}}, "precursor_on_a_full_layer": {"oxidised Co": {"cell": "1.40 nm², with 188 atoms in the slab and its layer, 1×1 k-points and a cutoff of 540 eV", "whole_molecule": {"held_by": "no bond or hydrogen bond, going by distances", "shortest_distances_Å": {"its Hf to an inhibitor's H": 3.24}, "height_of_its_Hf_above_the_undisturbed_layer's_highest_heavy_atom_Å": 3.7, "bader_charge_of_the_bound_molecule_e": 0.01, "binding_energy_eV": {"r²SCAN+rVV10": -0.66, "rev-vdW-DF2": -0.57, "optB88-vdW": -0.86, "HSE06-D3(BJ)": -0.67, "spread": "0.29 eV (44%)"}, "vibrations": "estimated", "desorption": {"log10_rate_constant_per_second": {"r²SCAN+rVV10": [12.6, "at once", "at once"], "rev-vdW-DF2": ["at once", "at once", "at once"], "optB88-vdW": [10.2, 11.9, 13.1], "HSE06-D3(BJ)": [12.5, "at once", "at once"]}}}}, "HfO₂": {"cell": "1.19 nm², with 139 atoms in the slab and its layer, 1×1 k-points and a cutoff of 540 eV", "not_searched": ["The clean face's reaction Hf(NMe₂)₄ → Hf(NMe₂)₃* + NMe₂* wasn't searched here."], "whole_molecule": {"held_by": "no bond or hydrogen bond, going by distances", "shortest_distances_Å": {"its Hf to an inhibitor's H": 3.09}, "height_of_its_Hf_above_the_undisturbed_layer's_highest_heavy_atom_Å": 0.4, "bader_charge_of_the_bound_molecule_e": 0.01, "binding_energy_eV": {"r²SCAN+rVV10": -0.91, "rev-vdW-DF2": -0.74, "optB88-vdW": -1.16, "HSE06-D3(BJ)": -1.03, "ωB97M-V": -1.04, "spread": "0.42 eV (46%)"}, "vibrations": "estimated", "desorption": {"log10_prefactor_per_second_at_250_C": 19.1, "log10_rate_constant_per_second": {"r²SCAN+rVV10": [9.6, 11.4, 12.7], "rev-vdW-DF2": [11.6, 13.0, "at once"], "optB88-vdW": [6.6, 9.0, 10.6], "HSE06-D3(BJ)": [8.2, 10.3, 11.7], "ωB97M-V": [8.0, 10.1, 11.6], "spread": [5.0, 4.0, null]}}}, "other_reactions": [{"equation": "Hf(NMe₂)₄ → HfC₈H₂₄N₄(H)*, with what it took from the face in brackets", "doubts": ["Some of these results are doubtful; see the notes after them."], "notes_on_the_results": {"doubts": ["At 250 °C its product mostly falls back.", "Its product has a HfC₈H₂₅N₄ with no bond to the face or the layer. Whether that would stay wasn't calculated."]}}, {"equation": "O–[C₄H₁₂NSi]* + Hf(NMe₂)₄ → O–Hf(NMe₂)₃* + [C₄H₁₂NSi]NMe₂, where the inhibitor's group is in square brackets", "doubts": ["Some of these results are doubtful; see the notes after them."], "r²SCAN+rVV10": {"reaction_energy_with_the_by_product_in_the_gas_eV": -0.34}, "notes_on_the_results": {"doubts": ["Its saddle wasn't followed down to the reactants and the products.", "Other bonds changed too, or an inhibitor was pushed up, and the energies include that."]}}]}}, "precursor_on_a_layer_with_one_molecule_missing": {"oxidised Co": {"cell": "1.40 nm², with 171 atoms in the slab and its layer, 1×1 k-points and a cutoff of 540 eV", "whole_molecule": {"held_by": "no bond or hydrogen bond, going by distances", "shortest_distances_Å": {"its H to the face's H": 2.01}, "height_of_its_Hf_above_the_undisturbed_layer's_highest_heavy_atom_Å": 2.0, "bader_charge_of_the_bound_molecule_e": 0.0, "binding_energy_eV": {"r²SCAN+rVV10": -0.82, "rev-vdW-DF2": -0.71, "optB88-vdW": -1.07, "HSE06-D3(BJ)": -0.85, "spread": "0.36 eV (44%)"}, "vibrations": "estimated", "desorption": {"log10_prefactor_per_second_at_250_C": 19.1, "log10_rate_constant_per_second": {"r²SCAN+rVV10": [10.7, 12.3, "at once"], "rev-vdW-DF2": [12.0, "at once", "at once"], "optB88-vdW": [7.7, 9.9, 11.4], "HSE06-D3(BJ)": [10.3, 12.0, "at once"], "spread": [4.3, null, null]}}}}, "HfO₂": {"cell": "1.19 nm², with 122 atoms in the slab and its layer, 1×1 k-points and a cutoff of 540 eV", "not_searched": ["The clean face's reaction Hf(NMe₂)₄ → Hf(NMe₂)₃* + NMe₂* wasn't searched here."], "whole_molecule": {"held_by": "hydrogen bonding of its N to the face's H", "shortest_distances_Å": {"its N to the face's H": 1.82}, "height_of_its_Hf_above_the_undisturbed_layer's_highest_heavy_atom_Å": -1.7, "bader_charge_of_the_bound_molecule_e": 0.08, "binding_energy_eV": {"r²SCAN+rVV10": -1.45, "rev-vdW-DF2": -1.22, "optB88-vdW": -1.71, "HSE06-D3(BJ)": -1.71, "ωB97M-V": -1.49, "spread": "0.49 eV (34%)"}, "vibrations": "estimated", "desorption": {"log10_prefactor_per_second_at_250_C": 19.1, "log10_rate_constant_per_second": {"r²SCAN+rVV10": [3.1, 6.2, 8.2], "rev-vdW-DF2": [5.9, 8.4, 10.1], "optB88-vdW": [0.1, 3.7, 6.2], "HSE06-D3(BJ)": [0.0, 3.7, 6.1], "ωB97M-V": [2.7, 5.8, 7.9], "spread": [5.9, 4.7, 4.0]}}}, "fastest_reaction_by_r²SCAN+rVV10_at_250_C": {"equation": "O–H* + Hf(NMe₂)₄ → O–Hf(NMe₂)₃* + HNMe₂", "doubts": ["Some of these results are doubtful; see the notes after them."], "sort": "exchange of its NMe₂ with the face's O–H", "lengths_at_its_top_Å": {"O–H, parting": 1.16, "H–N, forming": 1.38, "Hf–O, forming": 2.03}, "reaction_energy_with_the_by_product_in_the_gas_eV": {"r²SCAN+rVV10": -1.95, "rev-vdW-DF2": -1.66, "optB88-vdW": -2.05, "HSE06-D3(BJ)": -2.17, "ωB97M-V": -2.04, "spread": "0.51 eV (26%)"}, "vibrations": "estimated", "log10_prefactor_per_second_at_250_C": 8.1, "notes_on_the_results": {"doubts": ["Other bonds changed too, or an inhibitor was pushed up, and the energies include that."]}}, "other_reactions": [{"equation": "Hf(NMe₂)₄ → HfC₈H₂₄N₄(H)*, with what it took from the face in brackets, where the product has changes beyond this equation (1 more N–H bond formed with the surface's H)", "doubts": ["Some of these results are doubtful; see the notes after them."], "r²SCAN+rVV10": {"reaction_energy_eV": -3.18}, "notes_on_the_results": {"doubts": ["Other bonds changed too, or an inhibitor was pushed up, and the energies include that."]}}, {"doubts": ["Its top is a structure with a sum of its reacting bonds' lengths held where, in DFT's own scan along that, the force on its spring changed sign.", "Some of these results are doubtful; see the notes after them."], "r²SCAN+rVV10": {"reaction_energy_with_the_by_product_in_the_gas_eV": -0.28}, "notes_on_the_results": {"doubts": ["Its top is a constrained structure, and no saddle.", "Other bonds changed too, or an inhibitor was pushed up, and the energies include that."]}}, {"equation": "Hf(NMe₂)₄ → its products* (H–N formed)", "doubts": ["Some of these results are doubtful; see the notes after them."], "r²SCAN+rVV10": {"reaction_energy_eV": -2.06}, "notes_on_the_results": {"doubts": ["No barrier was found.", "At 250 °C its product mostly falls back.", "That nothing hinders its way from the gas is the learned potential's finding alone.", "Other bonds changed too, or an inhibitor was pushed up, and the energies include that."]}}]}}, "comparison": {"about": "These are calculated steps on ideal slabs, and no forecast of whether or where a film grows, even where the methods agree. A rule that we built on such steps called 22 of 50 published cases of selective deposition rightly (44%), where always saying “no selectivity” gets 25. What follows comes from the same states as the rates above. The precursor's uptake is how often an empty site gains it for at least a second. Where the bound molecule stays that long, every collision is assumed to count, less any that a calculated saddle before that state turns back. Otherwise it's the collisions times the chance of its likeliest reaction that leaves its central atom there. It has a range where a product can fall back or carry that atom off, or where the whole molecule, if it ignored its neighbours, would fill most sites but leaves within a second, as the further step that uses that state up takes a second or no time. Where r²SCAN+rVV10 has a by-product leave within that second, its calculated exit is the further step, and gives no range. By our own criterion the inhibitor stays where a lone molecule takes the layer's form within 100 s at 100 Pa, and then can't return to the gas within a second. A form that loses an H to a metal, or an acidic one to a bare metallic nitride's N or a metal's adsorbed O (whose hop to the metal is assumed), stays instead unless it's over 0.2 eV uphill in free energy, with that H adsorbed or gone as H₂ at 0.1 Pa, and always where we lack the H's energy. The layer is then taken to be complete, unless heat removes one of its molecules, or takes one over the top of a scission on a metal (other than a β hydrogen's), within a second, which may only thin it, and the precursor then has no rate. Nor has it where a form that wouldn't last crosses such a top, or loses one of two fragments other than H, sooner than it returns to the gas. Otherwise, where no form stays the surface is taken to be clean, though a few molecules may still break there, and where only another form does, whose layer wasn't calculated, the precursor has no rate. A layer is full by our own cut-off on what a further molecule gains, and a missing molecule's site is as it was before the inhibitor came. Further bonds, cross-links and reactions of a molecule's leftover ligands are left out, and only a few sorts of loss were searched. A form that has given off a by-product is assumed not to return, though on a hydroxylated oxide it might, by taking a neighbouring OH's proton.", "the_inhibitor's_fate": {"oxidised Co": {"r²SCAN+rVV10": ["stays", "stays", "stays"], "rev-vdW-DF2": ["reacts too slowly to stay", "reacts too slowly to stay", "reacts too slowly to stay"], "optB88-vdW": ["stays", "thins or decomposes", "thins or decomposes"], "HSE06-D3(BJ)": ["stays", "stays", "stays"]}, "HfO₂": {"r²SCAN+rVV10": ["stays", "stays", "stays"], "rev-vdW-DF2": ["stays", "stays", "stays"], "optB88-vdW": ["stays", "stays", "stays"], "HSE06-D3(BJ)": ["stays", "stays", "stays"], "ωB97M-V": ["stays", "stays", "stays"]}}, "at_250_C": {"the inhibitor": "By r²SCAN+rVV10, on oxidised Co the inhibitor stays, and on HfO₂ it stays. On oxidised Co the layer is taken to form by a scission of Si–N and then the amine's leaving, whose barriers weren't all calculated. On oxidised Co H₂O removes a better-held molecule of the layer in about 10^-1 s (C₄H₁₂NOSi* + H₂O → C₄H₁₃NOSi + OH*, +0.9 eV). What that leaves can differ from the calculated gap. On oxidised Co each of its molecules keeps a reactive group on its Si, whose further reactions are left out. On HfO₂ H₂O removes a better-held molecule of the layer in about 10^1 s (C₄H₁₂NOSi* + H₂O → C₄H₁₃NOSi + OH*, +1.0 eV). What that leaves can differ from the calculated gap. On HfO₂ one more molecule would still lower the free energy, by about 0.7 eV, so a real layer may be denser, and may block better. On HfO₂ each of its molecules keeps a reactive group on its Si, whose further reactions are left out. By rev-vdW-DF2, on oxidised Co it reacts too slowly to stay. By optB88-vdW, on oxidised Co it thins or decomposes. The film's own surface is like HfO₂, so in this model further doses of the inhibitor would fare on the film as they do there."}}, "run_times": {"about": "Measured hours of all the calculations that this pair draws on, most of which other records share. A card is a GPU.", "programs": ["dft", "dft", "PET-MAD-S 1.6.0", "PET-OMat-S 1.0.0", "simple-dftd3 1.7"], "r²SCAN+rVV10": {"core_hours": 2821.76, "card_hours": 0.24}, "rev-vdW-DF2": {"core_hours": 113.68}, "optB88-vdW": {"core_hours": 107.01}, "HSE06-D3(BJ)": {"core_hours": 751.72, "card_hours": 0.32}, "ωB97M-V": {"core_hours": 176.34, "card_hours": 0.7}, "searches, and other runs": {"core_hours": 791.03, "card_hours": 0.44}}}